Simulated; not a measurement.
{"formula": "RbNaTlBi", "space_group": "R3m", "property": "spin–orbit splittings at the band edges", "method": {"name": "r²SCAN with spin–orbit coupling", "program": "dft", "known_error": "In our tests on 11 semiconductors with no atom heavier than tellurium, r²SCAN's split-off energies were typically 5% under the measured ones (in Carrier and Wei, arXiv:cond-mat/0403409), while its gaps are usually too narrow, and its spin splittings have had only one test against measurement (Sakano et al., arXiv:1205.3005)."}, "notes": ["The bands, and so the gap, were made self-consistent with spin–orbit coupling, with no atom moved.", "Coordinates of k are in the reciprocal axes of the conventional cell.", "The remaining notes are on the crystal's structure and ground state.", "The ground state's two gaps alone don't show whether spin–orbit coupling has inverted the bands.", "Without spin–orbit coupling, the gap in r²SCAN+rVV10 of a compound of Pb, Bi or Po can be far wider than the real one, as it is in PbTe and Bi₂Te₃.", "With spin–orbit coupling a gap in r²SCAN+rVV10 is usually too narrow, unless the bands are inverted, so it needn't be nearer the real one than the gap without."], "caution": "Some of these results are doubtful; see the notes after them.", "structure": {"cell": {"a": 5.275, "c": 18.798}, "sites": [["Rb", "3a", 0, 0, 0], ["Na", "3a", 0, 0, 0.4776], ["Tl", "3a", 0, 0, 0.2143], ["Bi", "3a", 0, 0, 0.795]], "relaxed_in": "r²SCAN+rVV10", "starting_structure": "a calculated one from the Alexandria database"}, "values": {"r²SCAN_gap_without_the_coupling_eV": 0.63, "r²SCAN_gap_with_the_coupling_eV": 0.08, "valence_top_at": "near k = (0.08, 0.08, 1.49)", "conduction_bottom_at": "near k = (0.31, 0, 0.43)", "valence_spin_splitting_meV": 460, "valence_spin_splitting_coefficient_α_eV_Å": "under 0.05", "conduction_spin_splitting_meV": 170}, "ground_state": {"method": "r²SCAN+rVV10", "program": "dft", "energy_above_hull_meV_per_atom": 28, "magnetic_order": "none"}, "notes_on_the_results": {"notes": ["In so narrow a gap the coupling may have inverted the bands, which this calculation doesn't check.", "Without the coupling, neither edge is a threefold level that lies clear of the other bands, so no split-off energy is given.", "Spins at the valence edge: the band's two branches lie 459 meV apart. The edge lies 0.182 Å⁻¹ from the zone-boundary point k = (0, 0, 1.5), where time reversal makes them meet, and 400 meV higher than the band there. Near that point they have no splitting that is linear in k, or one with a coefficient under 0.05 eV Å. The fit gives about 0.010, which is too small to be resolved here.", "Spins at the conduction edge: the band's two branches lie 168 meV apart. The edge is a valley away from the k-points at which time reversal makes them meet, so it has no linear coefficient. Of such points the band comes nearest to the edge at the zone-boundary point k = (0.5, 0, 0.5), 267 meV higher, near which its branches part by 2αk, with α of 0.84 eV Å roughly along [2 1 0], 0.79 along [0 1 0], and next to nothing at right angles to both."]}, "run_times": {"this_property": ["r²SCAN single point, 2 runs (4 atoms): 6 s (108 k-points) and 6 s (245 k-points) on 4 vCPUs (Intel Xeon).", "r²SCAN single point with band energies, 3 runs (4 atoms, 196 k-points): from 7 s (bands at 15 k-points) to 30 s (bands at 92 k-points) on 4 vCPUs (Intel Xeon), summing to 48 s.", "r²SCAN+SOC single point with band energies (4 atoms, 108 k-points, with a search for the band edges over many further k-points): 10 s on 16 vCPUs (Intel Xeon).", "Together these used 6.7 vCPU-minutes."]}}